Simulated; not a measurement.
{"formula": "C20H20Cl2MnN4O2", "space_group": "P-1", "property": "orbital make-up of the electronic states", "method": {"name": "r²SCAN+rVV10, with Löwdin's projections of the states", "program": "our DFT code", "known_error": "In our tests on 61 crystals, our DFT code and VASP agreed within 0.05 eV on a centre and 1 point on a share nine times in ten, but another choice of orbitals often changes a share by 10 to 60% of itself, and typically moves a centre by 0.1 eV, or by 0.3 for an early metal's d and 0.7 for a metal's p."}, "notes": ["Our DFT code projects the states on free atoms' orbitals, made orthogonal by Löwdin's method, and our own script averages over energy, so counts and shares are approximate.", "A shell's centre is the mean energy of the middle 80% of its filled states, over all its element's atoms, and its marks are the means around their 10% and 90% points. Its count includes its share of the bonds, so a formally empty shell has one too.", "What a shell has below the lowest energy that is counted, as in the 2s bands of N, O and F, is left out, so its count can be short.", "Energies are from the valence-band top, and states are counted down to −12 eV. A shell may have gaps between its marks, so its centre is a mean and needn't be a level. Weight in a distant band can pull a mark far out, and the centre too.", "The shares of the highest filled and the lowest empty state are means over any states that are degenerate with them. Those within 0.3 eV can differ, since a flatter band nearby can outweigh that state.", "The rest of the states lies in shells that aren't named, such as most elements' outer s, or in no orbital, as between the atoms. Most metals' empty p shells aren't projected on, so their neighbours' counts and shares take in part of that weight.", "The remaining notes are on the crystal's structure and ground state.", "Without a U, the gap in r²SCAN+rVV10 of a compound with moments on an open d shell can be several times too narrow.", "r²SCAN+rVV10 can choose the wrong magnetic order, or give one to a crystal that really has none."], "structure": {"cell": {"a": 6.654, "b": 8.466, "c": 8.891, "alpha": 83.54, "beta": 75.66, "gamma": 79.24}, "sites": [["N", "2i", 0.0855, 0.8323, 0.8106], ["N", "2i", 0.2703, 0.5634, 0.3043], ["H", "2i", 0.0706, 0.6352, 0.9675], ["H", "2i", 0.1102, 1.0141, 0.6363], ["H", "2i", 0.1787, 0.4346, 0.7708], ["H", "2i", 0.2098, 0.8316, 0.421], ["H", "2i", 0.2191, 0.752, 0.2051], ["H", "2i", 0.2961, 0.2853, 0.6046], ["H", "2i", 0.3548, 0.8793, 0.1146], ["H", "2i", 0.3344, 0.5195, 0.0738], ["H", "2i", 0.3994, 0.1029, 0.3897], ["H", "2i", 0.421, 0.2212, 0.1167], ["Mn", "1a", 0, 0, 0], ["C", "2i", 0.1057, 0.6734, 0.8445], ["C", "2i", 0.1236, 0.8845, 0.66], ["C", "2i", 0.1636, 0.5616, 0.7328], ["C", "2i", 0.179, 0.7821, 0.5405], ["C", "2i", 0.1996, 0.6153, 0.5755], ["C", "2i", 0.2591, 0.5011, 0.4518], ["C", "2i", 0.3033, 0.335, 0.486], ["C", "2i", 0.3282, 0.4631, 0.1904], ["C", "2i", 0.3622, 0.2323, 0.3659], ["C", "2i", 0.3768, 0.2967, 0.2141], ["O", "2i", 0.2159, 0.8495, 0.1314], ["Cl", "2i", 0.3093, 0.1348, 0.8639]], "relaxed_in": "r²SCAN+rVV10", "starting_structure": "a measured one from the Crystallography Open Database"}, "values": {"filled_shells": {"N 2p": {"electrons_per_atom": 3.3, "centre_eV": -5.15, "lower_mark_eV": -9.1, "upper_mark_eV": -2.6}, "H 1s": {"electrons_per_atom": 0.6, "centre_eV": -7.24, "lower_mark_eV": -10.0, "upper_mark_eV": -4.6}, "Mn 3d": {"electrons_per_atom": 5.2, "centre_eV": -1.96, "lower_mark_eV": -4.4, "upper_mark_eV": -0.2}, "C 2p": {"electrons_per_atom": 2.6, "centre_eV": -6.09, "lower_mark_eV": -9.7, "upper_mark_eV": -2.7}, "O 2p": {"electrons_per_atom": 5.1, "centre_eV": -5.82, "lower_mark_eV": -9.1, "upper_mark_eV": -3.1}, "Cl 3p": {"electrons_per_atom": 5.7, "centre_eV": -2.65, "lower_mark_eV": -3.7, "upper_mark_eV": -1.9}}, "shares_within_0.3_eV_of_the_valence_band_top_percent": {"Mn 3d": 58, "N 2p": 15, "Cl 3p": 14, "C 2p": 3, "H 1s": 2, "O 2p": 1, "the rest": 8}, "shares_within_0.3_eV_of_the_conduction_band_bottom_percent": {"C 2p": 72, "N 2p": 23, "Mn 3d": 1, "the rest": 4}, "shares_of_the_highest_filled_state_percent": {"Mn 3d": 57, "N 2p": 15, "Cl 3p": 14, "C 2p": 2, "H 1s": 2, "O 2p": 1, "the rest": 8}, "shares_of_the_lowest_empty_state_percent": {"C 2p": 72, "N 2p": 21, "Mn 3d": 2, "the rest": 4}}, "ground_state": {"method": "r²SCAN+rVV10", "program": "our DFT code", "energy_above_hull_meV_per_atom": 184, "magnetic_order": "antiferromagnetic"}, "notes_on_the_results": {"notes": ["The remaining notes are on the crystal's structure and ground state.", "Its volume ends 6% smaller than in the measured structure from which it began. The calculation leaves out thermal and zero-point expansion."]}, "run_times": {"this_property": ["Our DFT code, r²SCAN+rVV10 single point with density of states (98 atoms, 3×3×3 k-mesh, 210-point k-mesh for the density of states, spin-polarised): 9.9 min on 16 vCPUs (AMD EPYC)."]}}